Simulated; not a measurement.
{"formula": "Sc2Ir3Si4", "space_group": "Cmce", "property": "electric field gradients and quadrupole couplings", "method": {"name": "r²SCAN", "program": "dft", "known_error": "These runs use's own PAW data, which differ from the ground state's."}, "notes": ["The gradients are for atoms at rest. Vzz is the tensor's principal value of largest size. A coupling is the size of eQVzz/h, for the isotope's tabulated quadrupole moment Q (Stone, IAEA, INDC(NDS)-0833, 2021). A site's number counts its element's sites in the structure's order.", "Spin–orbit coupling is left out, which can move the gradients at and beside Ir. In our tests it moved some heavy elements' by next to nothing, and Bi's in Bi₂Se₃ by over half."], "caution": "Some of these results are doubtful; see the notes after them.", "structure": {"cell": {"a": 5.482, "b": 14.289, "c": 6.969}, "sites": [["Sc", "8f", 0, 0.1039, 0.4028], ["Ir", "4a", 0, 0, 0], ["Ir", "8e", 0.25, 0.2669, 0.25], ["Si", "8e", 0.25, 0.4356, 0.25], ["Si", "8f", 0, 0.1776, 0.0257]], "relaxed_in": "r²SCAN", "starting_structure": "a calculated one from the Alexandria database"}, "values": {"sites": {"Sc": {"Vzz_1e21_V_per_m2": -2.96, "asymmetry": 0.55, "isotope": "45Sc", "quadrupole_coupling_size_MHz": 15.7, "highest_NQR_line_MHz": 3.27}, "Ir1": {"Vzz_1e21_V_per_m2": -12.9, "asymmetry": 0.34, "Vzz_axis": "at 35° to its shortest bond (to Si)", "isotope": "191Ir", "quadrupole_coupling_size_MHz": 254, "highest_NQR_line_MHz": 129}, "Ir2": {"Vzz_1e21_V_per_m2": 28.3, "asymmetry": 0.06, "Vzz_axis": "along c", "isotope": "191Ir", "quadrupole_coupling_size_MHz": 558, "highest_NQR_line_MHz": 279}, "Si1": {"Vzz_1e21_V_per_m2": 4.3, "asymmetry": 0.13}, "Si2": {"Vzz_1e21_V_per_m2": -1.13, "asymmetry": 0.26}}}, "ground_state": {"method": "r²SCAN", "program": "dft", "energy_above_hull_meV_per_atom": 45, "magnetic_order": "none"}, "notes_on_the_results": {"notes": ["By Löwdin's projections in the DFT code, Ir1's d orbitals hold 8.12 electrons, and dxy + dx²−y² − (dxz + dyz)/2 − dz² is +0.05, with z along the axis of Vzz; Ir2's d orbitals hold 8.11 electrons, and dxy + dx²−y² − (dxz + dyz)/2 − dz² is −0.07, with z along the axis of Vzz. These counts move charge from anions to cations, so they compare only between sites with like neighbours, and to about 0.03 electron. A positive imbalance makes Vzz more positive, but uneven p orbitals, which aren't counted, often outweigh it.", "The gradient at Ir1 and Ir2 is less sure than the known error says.", "At Sc, Si1 and Si2, a coarser mesh of k-points may change the gradient by up to a quarter, or by 0.04 × 10²¹ V/m² where it is small."]}, "run_times": {"this_property": ["r²SCAN single point with electric field gradients (18 atoms, 756 k-points): 2.8 min on 4 vCPUs (Intel Xeon).", "r²SCAN single point with electric field gradients on a coarser k-mesh as a check (18 atoms, 320 k-points): 38 s on 4 vCPUs (Intel Xeon).", "r²SCAN single point (18 atoms, 320 k-points): 17 s on 16 vCPUs (AMD EPYC).", "Together these used 18 vCPU-minutes."]}}